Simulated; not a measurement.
{"formula": "HfS3", "space_group": "P2_1/m", "property": "Seebeck coefficient against doping and temperature", "of": {"carriers": "holes"}, "method": {"name": "Boltzmann equation at a constant relaxation time, on r²SCAN's bands with spin–orbit coupling and without rVV10", "program": "The DFT code and BoltzTraP2 26.3.1", "known_error": "In our only tests with gaps over 1 eV in r²SCAN, on three oxides and TiCoSb, whose gaps reach 2.2 eV, it fell short of all 14 measured coefficients, typically by a third. Our checks add no k-points between the lines that a note describes, so a value can occasionally be off by several times what they show, above all where many bands cross near an edge, as in a supercell."}, "notes": ["Each mass is that of one parabolic band with as many holes and the same conductivity or Seebeck coefficient.", "While one sign of carrier conducts, the coefficient depends on how the relaxation time changes with energy, and not on its length. The second set of values has scattering in proportion to the density of states, which in doped crystals missed measurements by more, nearly always falling short, and sometimes had the wrong sign.", "Doping only moves the Fermi level in the static crystal's bands, which is crude at 10²¹ per cm³. Phonon drag and polarons are left out, and whether the crystal can be so doped or so heated isn't calculated.", "The remaining notes are on the crystal's structure and ground state.", "The gap in r²SCAN+rVV10 is typically 20 to 30% too narrow, by our tests."], "caution": "Some of these results are doubtful; see the notes after them.", "structure": {"cell": {"a": 5.104, "b": 3.596, "c": 8.987, "beta": 97.43}, "sites": [["Hf", "2e", 0.2149, 0.25, 0.3453], ["S", "2e", 0.0302, 0.25, 0.8277], ["S", "2e", 0.6233, 0.25, 0.8301], ["S", "2e", 0.7377, 0.25, 0.4466]], "relaxed_in": "r²SCAN+rVV10", "starting_structure": "a calculated one from the Materials Project"}, "values": {"net_doping_per_cm3": [1e+18, 1e+19, 1e+20, 1e+21], "seebeck_coefficient_microvolt_per_K": {"300 K": [604, 407, 218, 74], "600 K": [705, 507, 311, 139], "900 K": [759, 566, 369, 185]}, "seebeck_coefficient_with_scattering_by_density_of_states_microvolt_per_K": {"300 K": [528, 331, 151, 36], "600 K": [637, 439, 246, 86], "900 K": [683, 501, 306, 129]}, "seebeck_coefficient_by_axis_microvolt_per_K": {"best conducting": {"300 K": [606, 409, 222, 76], "600 K": [710, 512, 316, 144], "900 K": [766, 572, 375, 191]}, "second": {"300 K": [603, 406, 213, 51], "600 K": [679, 480, 284, 101], "900 K": [719, 530, 332, 146]}, "third": {"300 K": [585, 388, 203, 108], "600 K": [721, 523, 330, 168], "900 K": [780, 582, 386, 198]}}, "conductivity_over_relaxation_time_1e18_per_ohm_m_s": {"300 K": [0.029, 0.29, 2.8, 20], "600 K": [0.022, 0.22, 2.2, 18], "900 K": [0.019, 0.19, 1.8, 16]}, "conductivity_over_relaxation_time_by_axis_1e18_per_ohm_m_s": {"best conducting": {"300 K": [0.064, 0.63, 6.0, 45], "600 K": [0.05, 0.5, 4.8, 42], "900 K": [0.043, 0.43, 4.2, 39]}, "second": {"300 K": [0.018, 0.18, 1.7, 11], "600 K": [0.012, 0.12, 1.2, 8.5], "900 K": [0.0089, 0.089, 0.86, 6.9]}, "third": {"300 K": [0.0062, 0.061, 0.54, 3.7], "600 K": [0.0046, 0.046, 0.45, 4.1], "900 K": [0.0042, 0.042, 0.41, 4.0]}}, "undoped_seebeck_coefficient_microvolt_per_K": {"900 K": -320}, "undoped_seebeck_coefficient_with_scattering_by_density_of_states_microvolt_per_K": {"900 K": -693}, "undoped_seebeck_coefficient_by_axis_microvolt_per_K": {"best conducting": {"900 K": -266}, "second": {"900 K": -604}, "third": {"900 K": 758}}, "undoped_conductivity_over_relaxation_time_1e18_per_ohm_m_s": {"900 K": 0.0019}, "undoped_conductivity_over_relaxation_time_by_axis_1e18_per_ohm_m_s": {"best conducting": {"900 K": 0.0042}, "second": {"900 K": 0.0014}, "third": {"900 K": 0.00017}}, "undoped_carriers_of_each_sign_per_cm3": {"900 K": 3.3e+16}, "fermi_level_below_the_valence_band_top_eV": {"300 K": [-0.11, -0.05, 0.01, 0.12], "600 K": [-0.3, -0.18, -0.06, 0.1], "900 K": [-0.5, -0.33, -0.14, 0.06]}, "conductivity_mass_in_electron_masses": {"300 K": [0.96, 0.97, 1.0, 1.4], "600 K": [1.3, 1.3, 1.3, 1.5], "900 K": [1.5, 1.5, 1.5, 1.7]}, "seebeck_mass_in_electron_masses": {"300 K": [2.4, 2.4, 2.4, 2.5], "600 K": [2.6, 2.6, 2.6, 2.8], "900 K": [2.7, 2.7, 2.7, 2.8]}, "highest_power_factor_over_relaxation_time_1e10_W_per_m_K2_s": {"300 K": 15, "600 K": 35, "900 K": 57}, "doping_at_that_power_factor_per_cm3": {"300 K": 2e+20, "600 K": 9e+20, "900 K": 1e+21}, "seebeck_coefficient_at_that_power_factor_microvolt_per_K": {"300 K": 157, "600 K": 144, "900 K": 185}, "gap_of_these_bands_eV": 1.44}, "ground_state": {"method": "r²SCAN+rVV10", "program": "dft", "energy_above_hull_meV_per_atom": 0, "magnetic_order": "none"}, "notes_on_the_results": {"notes": ["The bands have a gap of 1.44 eV, against a gap of 1.44 eV without spin–orbit coupling.", "Within 0.3 eV of their top, the valence bands have maxima at a point near k = (0.21, 0, −0.04) (2 valleys), at Γ (one valley, 0.03 eV lower), at a point near k = (0.08, 0, 0.1) (2 valleys, 0.12 eV lower), at a point near k = (0.33, 0, 0.04) (2 valleys, 0.16 eV lower) and further off at other points. Here k is in the reciprocal axes of the conventional cell. Valleys with a barrier of under 15 meV between them count as one. Where two bands cross, the interpolation can make the crossing look like a valley.", "The sums count the calculated bands' states within 1.2 eV of the band edges, with BoltzTraP2's limit on the Fermi function's argument (fd._FD_XMAX) set to 60. For the second set, our script finds the mean squared velocity at each energy in bins of 0.005 meV, on up to eight randomly shifted k-meshes.", "BoltzTraP2 interpolated the bands from 1,062 k-points that symmetry leaves distinct, and misses further points near the edges by about 1 meV. The crystal's lattice planes lie up to 8.9 Å apart, so each k-point near a band edge was put on a line of 12 across the zone, at right angles to those planes. As a check, the sums were repeated with lines of half as many, and with a Fourier series that is smoother from one line to the next, each time with other random shifts. That changes the given tables of Seebeck coefficients and conductivities by 2% or less, with a coefficient's size taken as at least 86 μV/K and at most 500.", "At 900 K and light doping, the undoped crystal's own electrons and holes shrink the second set's values. Those values then hang on the gap.", "The undoped values hang on the gap, and the coefficient above all on the assumption that electrons and holes have the same relaxation time. At 900 K they hold only for a perfect crystal, since a real one's defects can outnumber so few carriers. At 300 and 600 K so few carriers cross the gap that they aren't given.", "The values without an axis are for grains of all orientations side by side. In so low a symmetry the axes are the conductivity's principal ones, which are found anew at each doping and temperature. It can conduct under 5% as well along the third as it does at best, so the coefficient there is of little use, and a few carriers of the other sign can set it.", "The highest power factor is sought among the dopings of 10¹⁷ to 10²¹ per cm³ that give the coefficient the carriers' own sign, and leave the Fermi level within 0.5 eV of the gap. At 900 K it is still rising at one of those limits."]}, "run_times": {"this_property": ["r²SCAN single point, 2 runs (8 atoms): 3 s (60 k-points) and 7 s (252 k-points) on 4 vCPUs (AMD EPYC).", "r²SCAN single point with band energies, 3 runs (8 atoms, 60 k-points): from 4 s (bands at 11 k-points) to 8 s (bands at 126 k-points) on 4 vCPUs (AMD EPYC), summing to 17 s.", "r²SCAN+SOC single point with band energies, 3 runs (8 atoms, 60 k-points): from 22 s (bands at 76 k-points) to 2.5 min (bands at 257 k-points) on 16 vCPUs (AMD EPYC), summing to 4.6 min.", "r²SCAN+SOC single point with band energies, 3 runs (8 atoms, 60 k-points, bands at 170 k-points): 3.7 to 7.3 min each on 4 vCPUs (Intel Xeon), summing to 15 min.", "BoltzTraP2, band interpolation and Boltzmann transport, 3 runs (8 atoms, 11 bands): from 20 s (735 irreducible k-points) to 25 s (1,062 irreducible k-points) on 4 vCPUs (AMD EPYC), summing to 66 s.", "BoltzTraP2, band interpolation and search for valleys (8 atoms, 11 bands, 558 irreducible k-points): 5 s on 4 vCPUs (Intel Xeon).", "Together these used 2.4 vCPU-hours."]}}